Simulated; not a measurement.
{"formula": "KSr2PuO5", "space_group": "Immm", "property": "electric field gradients and quadrupole couplings", "method": {"name": "r²SCAN+U (U = 1 eV on Pu)", "program": "dft", "known_error": "In our tests on 74 crystals, none a known magnet or with a U, 83 quadrupole couplings lay typically 10% from the measured ones, but small ones can be far off, and in four salts with nearly degenerate d orbitals Fe's Mössbauer splittings were mostly 1.6 to 3 times too large."}, "notes": ["The gradients are for atoms at rest. Vzz is the tensor's principal value of largest size. A coupling is the size of eQVzz/h, for the isotope's tabulated quadrupole moment Q (Stone, IAEA, INDC(NDS)-0833, 2021). A site's number counts its element's sites in the structure's order.", "Spin–orbit coupling is left out, which can move the gradients at and beside Pu. In our tests it moved some heavy elements' by next to nothing, and Bi's in Bi₂Se₃ by over half.", "The remaining notes are on the crystal's structure and ground state.", "With spin–orbit coupling a gap in r²SCAN+U is usually too narrow, so it needn't be nearer the real one than the gap without.", "r²SCAN+U can choose the wrong magnetic order, or give one to a crystal that really has none."], "caution": "Some of these results are doubtful; see the notes after them.", "values": {"sites": {"K": {"Vzz_1e21_V_per_m2": 2.34, "asymmetry": 0.15, "Vzz_axis": "along c", "isotope": "39K", "quadrupole_coupling_size_MHz": 3.41, "highest_NQR_line_MHz": 1.71}, "Sr": {"Vzz_1e21_V_per_m2": 6.12, "asymmetry": 0.55, "isotope": "87Sr", "quadrupole_coupling_size_MHz": 45.1, "highest_NQR_line_MHz": 7.33}, "Pu": {"Vzz_1e21_V_per_m2": null}, "O1": {"Vzz_1e21_V_per_m2": 2.68, "asymmetry": 0.16, "isotope": "17O", "quadrupole_coupling_size_MHz": 1.66, "highest_NQR_line_MHz": 0.495}, "O2": {"Vzz_1e21_V_per_m2": -2.14, "asymmetry": 0.46, "isotope": "17O", "quadrupole_coupling_size_MHz": 1.33, "highest_NQR_line_MHz": 0.383}}}, "structure": {"cell": {"a": 4.29, "b": 6.266, "c": 11.789}, "sites": [["K", "2a", 0, 0, 0], ["Sr", "4j", 0.5, 0, 0.2777], ["Pu", "2c", 0.5, 0.5, 0], ["O", "2d", 0.5, 0, 0.5], ["O", "8l", 0, 0.2235, 0.3643]], "relaxed_in": "r²SCAN+U (U = 1 eV on Pu)", "starting_structure": "a calculated one from the Alexandria database"}, "ground_state": {"method": "r²SCAN+U", "program": "dft", "energy_above_hull_meV_per_atom": 43, "magnetic_order": "antiferromagnetic"}, "notes_on_the_results": {"notes": ["In 10²¹ V/m², Vzz comes out as +25.6 (asymmetry 0.85) at Pu. That isn't given as a value, since the f shell may be partly filled, and this calculation can't be relied on for which of its orbitals are filled.", "The gradients are those of the magnetic state, whose order, uneven filling of the orbitals or slight distortion can give a site a gradient or an asymmetry that the structure's symmetry forbids. Where it makes a site's atoms differ, the largest is given. Vzz runs from −2.14 to −1.86 at O2. An NQR line leaves out the hyperfine field of that order, which would split it.", "Where the asymmetry is near 1, Vzz's sign and axis say little.", "The remaining notes are on the crystal's structure and ground state.", "The ground state's moments on plutonium are the spins alone, without the orbital moments that spin–orbit coupling brings. The real moments on plutonium, and their order, may be quite different, or they may vanish.", "An order of the f orbitals strains the crystal by up to 0.3% and shifts atoms by up to 0.04 Å, which is averaged out in the structure that is given.", "The electrons with a U may settle in several states, and this is the lowest that a search found in this cell."]}, "run_times": {"this_property": ["r²SCAN+U single point with electric field gradients (18 atoms, 144 k-points, spin-polarised): 58 s on 16 vCPUs (Intel Xeon)."]}}